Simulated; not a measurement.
{"film": "amorphous In–Zn oxide (In:Zn = 1:3)", "defect": "one added H", "series": "Added H atoms in amorphous In–Zn oxide (In:Zn = 1:3), from site to site", "method": "Plane-wave PAW DFT in our DFT code, at the one k-point (¼, ¼, ¼) and at the film's own fixed lattice. r²SCAN found the structures, with the middle of a smooth cutoff at 330 eV in the searches and then at 540 eV. HSE06, DD-PBE0 and HISS are single points at those structures, at 510 eV. DD-PBE0 has 1/ε∞ = 0.252 of exact exchange, by the film's calculated ε∞, and HISS is a double range-separated hybrid. An even number of electrons was relaxed without spin, and then tested for a lower magnetic state in r²SCAN, but in the hybrids only at saddles with a narrow gap. \"HSE06, relaxed\" is no single point, but has each structure converged again in HSE06. At each charge DFT relaxed starting structures about the site, and for a full shell that stayed there a learned potential proposed more. The lowest form at the site was taken, which needn't be the lowest in the cell. Where hops were searched, it then settled, step by step, into any lower minimum that it reaches with its electrons kept, either over less than 0.2 eV or, if that minimum is no hop away, by a way no higher than its lowest hop. Values are for the settled form unless they say otherwise. H was searched throughout one sphere, of radius 3.5 Å about an O, so its forms lie at different places. At +1 it's a hydroxyl. At −1 it was searched as H⁻ on metal, and separately as a hydroxyl beside two electrons that metals trap within 4.2 Å of the H, and a level takes the lower of those in each method unless it says otherwise. That second search mostly began by drawing two metals together as the O between them made way. It had no learned potential, hops or settling, so how fast its form arises is unknown, and charge 0 wasn't started from it. A hop moves an O or H by over 1.5 Å to another site, or changes what an H is bonded to. It keeps any trapped electrons at every minimum and saddle on its way, and in r²SCAN has a barrier back of at least 0.15 eV. Its barrier is r²SCAN's highest saddle over the start, with no zero-point energy or correction for images. Where it has several, those within 0.1 eV of that one were tested too, and some lower ones, as where its prefactor is large. Its rate adds the waiting time over any of them that lengthens the wait by a quarter or more in some method. An untested one may still be the slowest. A rate is along that one way, and counts no time in any minimum but the start. A hop's end may fall further. A single hop may be undone, so these aren't the activation energies of diffusion. Climbing-image nudged elastic bands (NEBs) ran towards the likeliest neighbouring minima. A saddle was sought at each hump, and any that converged was relaxed down both sides, until saddles, or NEBs with no hump, joined the two ends, or a few rounds had run. The lowest hops found are given, with each sort of end in turn. Rates are from harmonic transition-state theory with quantum modes and no thermal expansion, times Skodje and Truhlar's tunnelling factor for a parabolic barrier. A prefactor is one saddle's rate divided by exp(−barrier/kT), so it includes the zero-point energy, which the barrier leaves out. Every method's rate has r²SCAN's prefactor, in which any other mode within 15 cm⁻¹ of zero counts as 15. The modes are the whole cell's, at the lower cutoff. Structures and charges are r²SCAN's. In, Ga and Zn count as bonded to O within 2.65, 2.35 and 2.5 Å, and to H within 2.45, 2.2 and 2.25. A bond to O is broken or made if it passes that by 0.15 Å on both sides. Coordinates are in Å from the O, the vacant site, the H or the middle of two H.", "film's_making": "The film is modelled by 7 cubic, periodic and stoichiometric cells of 153 atoms, with no surface and no hydrogen of their own. A learned potential cooled each from a melt, at 30 K/ps from 1,900 to 700 K, at no pressure. Most compositions were cooled more slowly, but those like this one then tend to crystallise. 3 more of this film's cells were dropped for beginning to crystallise. r²SCAN relaxed the cells to zero pressure, though a cube keeps a shear stress of about 1 GPa, and aged them: it put a vacancy (neutral, and +2) or a proton at each O, or a hydride beside each metal atom, relaxed, undid that and relaxed again, and kept any form that was over 0.04 eV lower with no O–O or metal–metal bond. A wider search can still find lower ones. A sputtered or ALD film isn't made so, and its structure may differ.", "known_errors": "At 34 sites r²SCAN's search was repeated with twice the effort and another seed. Of their 50 lowest barriers, 37 stayed within 0.05 eV. The rest moved by a median of 24%, and three several-fold, mostly as the defect began in another form. At the full cutoff and with opposite finite differences, 12 hops' r²SCAN prefactors moved by 0.08 of a decade (root mean square; 20%), but the harmonic approximation itself wasn't tested. Converged again in cells eight times as large, in r²SCAN at the lower cutoff, 61 barriers moved by 0.10 eV (root mean square; 12% of their mean), and most where the defect rearranges the film widely. Nine more had saddles whose filled level lay over r²SCAN's conduction edge or within 0.3 eV of it, and at least four of those ionised. Even with their electrons kept at the defect, the nine fell by 25% on average (17% in HSE06 at those structures), and two by over 75%. At the same structures, 31 r²SCAN barriers differed in VASP by 0.05 eV (root mean square; 6%). Against the RPA at the same structures, 36 barriers of defects with H were on average 12% lower in r²SCAN, and 7 to 8% in HSE06 and DD-PBE0, while HISS's scattered by 12%. For 24 of bare vacancies, the root mean square difference was 5% in HSE06 and DD-PBE0, 10% in r²SCAN and 14% in HISS. ", "lab_check": "We found no measurement of single hops in a film, or of H⁻'s, so only H⁺'s long-range diffusion was tested. For H⁺ in crystalline In₂O₃, HSE06's diffusivity at 450 °C was 6 times the measured one, within our bar of 30 times, but its activation energy was 44% (0.21 eV) too high, which misses our bar of 25%. In amorphous InGaZnO₄, HSE06's diffusivity (a geometric mean of eight cells) was off from four measured ones by a factor of 12 (from the logarithms' root mean square), within the bar of 30, being about 12 times too low at 100 °C and 19 times too high at 400. Its activation energy was 54% (0.44 eV) over the slope through those four, which misses the bar of 25%, and the other methods' were 46 to 68% over. The search was widened after the first comparison, in which HSE06 had a factor of 14 and 61%. The four are from one study, by way of a later paper's figure, of films rich in H whose ratio we took to be 1:1:1, and don't lie on one line: deuterium's slope up to 200 °C is 0.89 eV, and H's from 300 °C is 1.29. In crystalline ZnO, where we set no bar as measured slopes disagree, HSE06's diffusivity at 300 °C was about 85 times two measured ones, which traps may lower. Models of films' anneals and transistors' drift that were built on like calculations have missed their tests against measurements.", "cell": {"atoms": "In18 Zn54 O81", "side_Å": 12.4, "film's_density_g/cm³": 6.03}, "site": "cell 5, site 72, an O that was chosen at random, apart from its cell's others", "charges": [{"charge": "+1", "start": {"hydrogen_is": "a hydroxyl", "hydrogen": [{"nearest_O_Å": 1.019, "next_O_Å": 1.56, "between_those_O_Å": 2.57, "nearest_O's_metals": "Zn at 2.06 Å (4 O), In at 2.16 Å (5 O), In at 2.30 Å (6 O)", "Bader_charge_e": 0.62}]}, "search": "45 relaxations at neighbouring places, 110 NEBs and 130 saddles", "hops": [{"hop": "the proton moves to another O", "saddles_on_the_way": 2, "H_moves_Å": [1.68], "film's_change": {"furthest_move": "O by 0.62 Å", "move_over_0.5_Å": "1 O", "bonds_broken": "1 Zn–O"}, "saddle": {"its_unstable_mode_moves_most": "H", "hydrogen": [{"nearest_O_Å": 1.176, "next_O_Å": 1.28, "between_those_O_Å": 2.43, "nearest_O's_metals": "Zn at 1.99 Å (4 O), Zn at 2.01 Å (4 O), In at 2.11 Å (4 O)", "Bader_charge_e": 0.62}], "atoms_within_3.5_Å_of_the_moving_H_xyz": "H 0.00 0.00 0.00; O 0.51 -0.24 -1.03; O -0.38 0.57 1.08; Zn -0.01 2.27 0.10; Zn 0.78 -0.61 2.13; O 0.79 -2.15 0.87; Zn -0.85 0.51 -2.31; In 2.52 0.37 -0.86; Zn 1.06 -2.10 -1.42; O -1.29 2.25 -1.34; Zn -2.15 0.70 1.91; O 1.98 2.27 -0.45; O 2.58 0.15 2.21", "imaginary_wavenumber_cm⁻¹": 744}, "end": {"hydrogen_is": "a hydroxyl", "hydrogen": [{"nearest_O_Å": 0.988, "next_O_Å": 1.83, "between_those_O_Å": 2.69, "nearest_O's_metals": "Zn at 2.00 Å (4 O), Zn at 2.03 Å (4 O), Zn at 2.06 Å (4 O)", "Bader_charge_e": 0.62}]}, "end_over_the_start_eV": {"r²SCAN": 0.19, "HSE06": 0.2, "DD-PBE0": 0.19, "HISS": 0.17, "HSE06, relaxed": 0.19}, "barrier_eV": {"r²SCAN": 0.43, "HSE06": 0.46, "DD-PBE0": 0.47, "HISS": 0.56, "HSE06, relaxed": 0.47}, "barrier's_range_across_methods": {"eV": 0.13, "percent_of_their_mean": 27}, "repeats": [{"method": "Exact exchange with RPA correlation in our DFT code, on r²SCAN's orbitals, with a screening cutoff of 200 eV and at the same k-point and structures. The program warns of so coarse a mesh, but in one InGaZnO₄ cell a 2×2×2 one moved a level and two barriers by under 0.01 eV (about 1% of a barrier).", "barrier_eV": 0.46}], "zero-point_change_eV": -0.13, "rates": {"100 °C": {"prefactor_THz": 790.0, "log10_of_the_rate_per_second": {"r²SCAN": 9.1, "HSE06": 8.6, "DD-PBE0": 8.6, "HISS": 7.4, "HSE06, relaxed": 8.6}, "range_in_decades": 1.7, "H's_rate_over_D's": 3.4}, "250 °C": {"prefactor_THz": 280.0, "log10_of_the_rate_per_second": {"r²SCAN": 10.3, "HSE06": 10.0, "DD-PBE0": 9.9, "HISS": 9.1, "HSE06, relaxed": 10.0}, "range_in_decades": 1.2, "H's_rate_over_D's": 2.3}, "400 °C": {"prefactor_THz": 170.0, "log10_of_the_rate_per_second": {"r²SCAN": 11.0, "HSE06": 10.7, "DD-PBE0": 10.7, "HISS": 10.1, "HSE06, relaxed": 10.7}, "range_in_decades": 1.0, "H's_rate_over_D's": 1.9}}}, {"hop": "the proton moves to another O", "saddles_on_the_way": 3, "H_moves_Å": [2.06], "film's_change": {"furthest_move": "O by 0.93 Å", "move_over_0.5_Å": "4 O", "bonds_broken": "2 In–O and 1 Zn–O", "bonds_made": "1 In–O"}, "saddle": {"its_unstable_mode_moves_most": "H", "hydrogen": [{"nearest_O_Å": 1.199, "next_O_Å": 1.29, "between_those_O_Å": 2.49, "nearest_O's_metals": "Zn at 1.99 Å (3 O), Zn at 2.00 Å (4 O), In at 2.33 Å (6 O)", "Bader_charge_e": 0.61}], "atoms_within_3.5_Å_of_the_moving_H_xyz": "H 0.00 0.00 0.00; O 0.98 0.50 -0.47; O -1.04 -0.68 0.36; Zn -0.11 1.47 -1.84; Zn 1.91 -0.91 -1.52; In 0.12 -2.40 1.07; Zn -1.76 -1.60 -1.25; O -1.26 -0.04 -2.41; O 0.44 1.89 2.15; Zn -2.94 0.01 0.76; O 1.56 -1.41 2.25; Zn 1.46 0.42 2.75; Zn 0.76 3.01 0.58; O -0.54 3.19 -0.84; In 3.20 0.99 0.08; O -0.55 -3.20 -0.89; Zn -1.43 1.75 2.54", "imaginary_wavenumber_cm⁻¹": 1027}, "end": {"hydrogen_is": "a hydroxyl", "hydrogen": [{"nearest_O_Å": 0.978, "next_O_Å": 2.05, "between_those_O_Å": 2.97, "nearest_O's_metals": "Zn at 2.02 Å (4 O), Zn at 2.08 Å (4 O), In at 2.33 Å (5 O)", "Bader_charge_e": 0.6}]}, "end_over_the_start_eV": {"r²SCAN": 0.1, "HSE06": 0.16, "DD-PBE0": 0.15, "HISS": 0.14, "HSE06, relaxed": 0.15}, "barrier_eV": {"r²SCAN": 0.52, "HSE06": 0.64, "DD-PBE0": 0.65, "HISS": 0.74, "HSE06, relaxed": 0.65}, "barrier's_range_across_methods": {"eV": 0.22, "percent_of_their_mean": 35}, "zero-point_change_eV": -0.15, "rates": {"100 °C": {"prefactor_THz": 1600.0, "log10_of_the_rate_per_second": {"r²SCAN": 8.2, "HSE06": 6.5, "DD-PBE0": 6.5, "HISS": 5.2, "HSE06, relaxed": 6.5}, "range_in_decades": 3.0, "H's_rate_over_D's": 2.3}, "250 °C": {"prefactor_THz": 630.0, "log10_of_the_rate_per_second": {"r²SCAN": 9.8, "HSE06": 8.6, "DD-PBE0": 8.6, "HISS": 7.7, "HSE06, relaxed": 8.6}, "range_in_decades": 2.1, "H's_rate_over_D's": 2.0}, "400 °C": {"prefactor_THz": 390.0, "log10_of_the_rate_per_second": {"r²SCAN": 10.7, "HSE06": 9.8, "DD-PBE0": 9.8, "HISS": 9.1, "HSE06, relaxed": 9.8}, "range_in_decades": 1.7, "H's_rate_over_D's": 1.8}}}, {"hop": "the proton moves to another O", "saddles_on_the_way": 2, "at_the_highest": "a rearrangement on the way", "H_moves_Å": [2.89], "film's_change": {"furthest_move": "Zn by 0.99 Å", "move_over_0.5_Å": "2 Zn and 2 O", "bonds_broken": "1 In–O and 1 Zn–O", "bonds_made": "1 In–O and 3 Zn–O"}, "saddle": {"its_unstable_mode_moves_most": "H", "hydrogen": [{"nearest_O_Å": 0.969, "next_O_Å": 2.06, "between_those_O_Å": 2.72, "nearest_O's_metals": "Zn at 2.08 Å (4 O), Zn at 2.21 Å (5 O), In at 2.24 Å (5 O)", "Bader_charge_e": 0.54}], "atoms_within_3.5_Å_of_the_moving_H_xyz": "H 0.00 0.00 0.00; O 0.13 -0.05 -0.96; O -1.81 -0.29 0.93; O 1.46 -0.48 1.41; In -0.23 -1.75 1.38; Zn -1.93 0.08 -1.20; Zn 2.27 -0.08 -0.38; In 0.11 2.19 -0.90; O 2.10 1.88 -0.19; O -1.99 1.98 -0.97; O 0.00 1.98 2.35; Zn -1.82 1.27 2.21; O -1.64 -3.03 0.64", "imaginary_wavenumber_cm⁻¹": 39}, "end": {"hydrogen_is": "a hydroxyl", "hydrogen": [{"nearest_O_Å": 0.981, "next_O_Å": 1.74, "between_those_O_Å": 2.72, "nearest_O's_metals": "Zn at 2.06 Å (4 O), In at 2.29 Å (5 O)", "Bader_charge_e": 0.57}]}, "end_over_the_start_eV": {"r²SCAN": 0.83, "HSE06": 0.85, "DD-PBE0": 0.86, "HISS": 0.97, "HSE06, relaxed": 0.85}, "barrier_eV": {"r²SCAN": 0.99, "HSE06": 0.94, "DD-PBE0": 0.95, "HISS": 0.96}, "barrier's_range_across_methods": {"eV": 0.05, "percent_of_their_mean": 5}, "zero-point_change_eV": 0.01, "rates": {"100 °C": {"prefactor_THz": 5.3, "log10_of_the_rate_per_second": {"r²SCAN": -0.7, "HSE06": 0.0, "DD-PBE0": -0.1, "HISS": -0.3}, "range_in_decades": 0.7, "H's_rate_over_D's": 0.8}, "250 °C": {"prefactor_THz": 6.9, "log10_of_the_rate_per_second": {"r²SCAN": 3.3, "HSE06": 3.8, "DD-PBE0": 3.7, "HISS": 3.6}, "range_in_decades": 0.5, "H's_rate_over_D's": 0.8}, "400 °C": {"prefactor_THz": 8.2, "log10_of_the_rate_per_second": {"r²SCAN": 5.5, "HSE06": 5.9, "DD-PBE0": 5.8, "HISS": 5.7}, "range_in_decades": 0.4, "H's_rate_over_D's": 0.8}}, "notes": ["At the saddle, a run in relaxed HSE06 failed.", "In HISS there is little or no barrier back, so the end wouldn't last."]}], "notes": ["It also shifts to and from a neighbouring place, over less than 0.2 eV and with too low a barrier back to count as a hop."]}, {"charge": "−1", "start": {"hydrogen_is": "H on metal", "hydrogen": [{"nearest_O_Å": 2.446, "its_metals": "Zn at 1.63 Å (3 O), Zn at 1.68 Å (4 O)", "Bader_charge_e": -0.45}]}, "search": "22 relaxations at neighbouring places, 16 NEBs and 24 saddles", "ionising": "It can give electrons to the conduction band, as it becomes a hydroxyl. In r²SCAN the lowest such way found has its top 1.23 eV over the start. That is only an upper bound, and has no rate, since the band lies well over its true edge at this k-point.", "hops": [{"hop": "H moves among the metals", "saddles_on_the_way": 2, "at_the_highest": "a rearrangement on the way", "H_moves_Å": [2.06], "film's_change": {"furthest_move": "O by 1.80 Å", "move_over_0.5_Å": "1 O, 1 Zn and 2 In", "bonds_broken": "1 In–O and 2 Zn–O", "bonds_made": "1 In–O and 2 Zn–O"}, "saddle": {"its_unstable_mode_moves_most": "H", "hydrogen": [{"nearest_O_Å": 2.508, "its_metals": "Zn at 1.72 Å (4 O), Zn at 2.12 Å (4 O)", "Bader_charge_e": -0.46}], "atoms_within_3.5_Å_of_the_moving_H_xyz": "H 0.00 0.00 0.00; Zn -0.61 -1.60 0.20; Zn 0.24 -0.02 -2.11; Zn 2.24 0.93 0.14; Zn -0.24 0.41 2.39; O 2.16 -0.53 -1.16; Zn -0.87 2.37 -0.39; O -1.42 -1.02 1.95; O 1.04 2.40 0.11; O -1.44 -1.31 -1.78; O -1.07 1.57 -2.23; O 1.14 -2.33 1.37; O -2.66 1.41 0.08; Zn -2.58 0.35 -1.64; Zn -2.98 0.01 1.38; Zn 2.40 -2.24 -0.08", "imaginary_wavenumber_cm⁻¹": 170}, "end": {"hydrogen_is": "H on metal", "hydrogen": [{"nearest_O_Å": 2.414, "its_metals": "Zn at 1.66 Å (3 O), Zn at 1.68 Å (4 O)", "Bader_charge_e": -0.41}]}, "end_over_the_start_eV": {"r²SCAN": 0.22, "HSE06": 0.08, "DD-PBE0": 0.08, "HISS": -0.04}, "barrier_eV": {"r²SCAN": 0.71, "HSE06": 0.59, "DD-PBE0": 0.6, "HISS": 0.66, "HSE06, relaxed": 0.6}, "barrier's_range_across_methods": {"eV": 0.12, "percent_of_their_mean": 19}, "repeats": [{"method": "Exact exchange with RPA correlation in our DFT code, on r²SCAN's orbitals, with a screening cutoff of 200 eV and at the same k-point and structures. The program warns of so coarse a mesh, but in one InGaZnO₄ cell a 2×2×2 one moved a level and two barriers by under 0.01 eV (about 1% of a barrier).", "barrier_eV": 0.52}], "zero-point_change_eV": -0.03, "other_saddles_that_slow_it": [{"over_r²SCAN's_highest_eV": {"r²SCAN": -0.07, "HSE06": -0.03, "DD-PBE0": -0.04, "HISS": -0.16}, "imaginary_wavenumber_cm⁻¹": 104, "zero-point_change_eV": 0.05, "prefactor_THz": {"100 °C": 0.91, "250 °C": 1.1, "400 °C": 1.2}}], "rates": {"100 °C": {"prefactor_THz": 7.1, "log10_of_the_rate_per_second": {"r²SCAN": 3.0, "HSE06": 4.3, "DD-PBE0": 4.3, "HISS": 4.0, "HSE06, relaxed": 4.1}, "range_in_decades": 1.3, "H's_rate_over_D's": 1.2}, "250 °C": {"prefactor_THz": 5.4, "log10_of_the_rate_per_second": {"r²SCAN": 5.6, "HSE06": 6.5, "DD-PBE0": 6.5, "HISS": 6.4, "HSE06, relaxed": 6.4}, "range_in_decades": 1.0, "H's_rate_over_D's": 1.2}, "400 °C": {"prefactor_THz": 4.7, "log10_of_the_rate_per_second": {"r²SCAN": 7.0, "HSE06": 7.8, "DD-PBE0": 7.7, "HISS": 7.7, "HSE06, relaxed": 7.7}, "range_in_decades": 0.7, "H's_rate_over_D's": 1.1}}, "notes": ["At the end, relaxing in HSE06 led to another structure, with a move of 0.5 Å, so that has no value.", "Its rates, and H's over D's (in r²SCAN), count the other saddle given too, while the barrier and the prefactor beside them are those of r²SCAN's highest alone. A height over it is from single points at both saddles, as the search left them, with spin tested only at a narrow gap. Relaxed HSE06 takes HSE06's."]}, {"hop": "from H on metal to a hydroxyl", "saddles_on_the_way": 1, "H_moves_Å": [3.88], "film's_change": {"furthest_move": "O by 0.68 Å", "move_over_0.5_Å": "1 O"}, "saddle": {"its_unstable_mode_moves_most": "H", "hydrogen": [{"nearest_O_Å": 1.423, "next_O_Å": 2.36, "between_those_O_Å": 2.99, "nearest_O's_metals": "Zn at 1.93 Å (3 O), In at 2.05 Å (4 O), Zn at 2.47 Å (3 O)", "its_metals": "Zn at 1.67 Å (3 O), Zn at 1.86 Å (3 O)", "Bader_charge_e": -0.02}], "atoms_within_3.5_Å_of_the_moving_H_xyz": "H 0.00 0.00 0.00; O 0.12 -0.64 1.27; Zn -1.59 0.50 -0.11; Zn 0.50 0.60 -1.69; O 2.27 0.39 -0.54; Zn 0.62 -2.29 0.40; In 1.95 0.22 1.58; O -0.30 -2.51 -1.20; O -2.74 -1.05 -0.40; O -1.96 2.22 0.84; O 1.34 2.15 1.80; Zn -0.62 2.10 2.28; O 0.84 -0.56 -3.24; Zn -2.09 -1.89 -2.06", "imaginary_wavenumber_cm⁻¹": 1211}, "end": {"hydrogen_is": "a hydroxyl", "hydrogen": [{"nearest_O_Å": 1.035, "next_O_Å": 1.52, "between_those_O_Å": 2.53, "nearest_O's_metals": "Zn at 2.01 Å (3 O), In at 2.12 Å (4 O), Zn at 2.21 Å (3 O)", "Bader_charge_e": 0.62}], "trapped_electrons": {"of_the_highest_filled_level": "Zn with 3 O has 18% (and gains 0.49 e), Zn with 3 O has 14% (and gains 0.34 e)", "closest_of_those_metals": "Zn–Zn at 2.57 Å, against 3.10 in the perfect film"}}, "end_over_the_start_eV": {"r²SCAN": 0.05, "HSE06": 0.1, "DD-PBE0": 0.14, "HISS": 0.46, "HSE06, relaxed": 0.06}, "barrier_eV": {"r²SCAN": 1.47, "HSE06": 1.57, "DD-PBE0": 1.58, "HISS": 1.84, "HSE06, relaxed": 1.56}, "barrier's_range_across_methods": {"eV": 0.37, "percent_of_their_mean": 23}, "zero-point_change_eV": -0.07, "rates": {"100 °C": {"prefactor_THz": 540.0, "log10_of_the_rate_per_second": {"HSE06": -6.4, "DD-PBE0": -6.6, "HISS": -10.1, "HSE06, relaxed": -6.4}, "range_in_decades": 3.7, "H's_rate_over_D's": 3.2}, "250 °C": {"prefactor_THz": 210.0, "log10_of_the_rate_per_second": {"HSE06": -0.8, "DD-PBE0": -0.9, "HISS": -3.4, "HSE06, relaxed": -0.7}, "range_in_decades": 2.7, "H's_rate_over_D's": 2.0}, "400 °C": {"prefactor_THz": 150.0, "log10_of_the_rate_per_second": {"HSE06": 2.4, "DD-PBE0": 2.3, "HISS": 0.4, "HSE06, relaxed": 2.5}, "range_in_decades": 2.1, "H's_rate_over_D's": 1.7}}, "notes": ["At the saddle, in r²SCAN, the highest filled level lies over the conduction edge or within 0.3 eV of it, so in a larger cell the band may take its electrons.", "At the end, in r²SCAN, HSE06, HISS and relaxed HSE06, the highest filled level lies over the conduction edge or within 0.3 eV of it, so in a larger cell the band may take its electrons."]}]}], "note_on_the_runs": "A run of rough relaxations has up to four, with the time of all and the steps of the longest.", "run_times": ["rough r²SCAN relaxations of a search, in our DFT code, 20 runs (154 atoms): 82 to 487 s each on 8 vCPUs (AMD EPYC).", "rough r²SCAN bands, with their saddles and descents, in our DFT code, 126 runs (154 atoms): 92 to 2,428 s each on 8 vCPUs (AMD EPYC, Intel Xeon).", "r²SCAN saddle search and single point, in our DFT code, 6 runs (154 atoms): 155 to 326 s each on 8 vCPUs (AMD EPYC).", "single points in HSE06, DD-PBE0, HISS, with the search for lower states, in our DFT code, 10 runs (154 atoms): 33 to 90 s each on one H200.", "HSE06 saddle search and single point, in our DFT code, 4 runs (154 atoms): 21 to 27 s each on one H200.", "r²SCAN relaxation and single point, in our DFT code, 5 runs (154 atoms): 123 to 237 s each on 8 vCPUs (AMD EPYC).", "HSE06 relaxation and single point, in our DFT code, 5 runs (154 atoms): 18 to 27 s each on one H200.", "the whole cell's rough r²SCAN force constants, by finite differences, in our DFT code, 7 runs (154 atoms): 129 to 144 s each on one H200.", "single point with r²SCAN, then the RPA, in our DFT code, 4 runs (154 atoms): 65 to 73 s each on one H200.", "the whole cell's rough r²SCAN force constants, by finite differences, in our DFT code, 2 runs (154 atoms): 157 to 191 s each on one H100.", "single points in r²SCAN, HSE06, DD-PBE0, HISS, with the search for lower states, in our DFT code, 4 runs (154 atoms): 41 to 65 s each on one H100."]}